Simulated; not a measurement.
{"formula": "Al5C3N", "space_group": "P6_3/mmc", "property": "point defect", "of": {"defect": "Si on Al's site", "site": ["Al", "4e", 0, 0, 0.1541]}, "method": {"name": "r²SCAN supercell at one k-point, searched from several starting structures in PBEsol, corrected for its size, and set against HSE06's band edges", "program": "VASP 6.6.1, with our DFT code for the band edges and the permittivity, and pydefect 0.10.1 for the correction", "known_error": "Twenty donors' levels were 0.15 eV from measured ones on average, but the seven deeper than 0.1 eV were 0.4 off and the worst 1.4; formation energies were 0.5 eV off for Schottky and Frenkel pairs, nearly all in halides, and a like calculation of neutral oxygen vacancies was 0.8 eV off."}, "notes": ["Aligned by the mean electrostatic potential, HSE06's valence-band top lies 0.53 eV below r²SCAN's, and its conduction-band bottom 0.05 eV below r²SCAN's, whose gap is 1.84 eV with the supercell's settings. Unless it is said below, a deep level stays put while those edges move, so its depth changes by that edge's shift.", "Only the nearest neighbours are listed, so longer bonds may be left out.", "The remaining notes are on the crystal's structure and ground state.", "A measured crystal that otherwise matches it is reported with a distortion to a lower symmetry, which the calculated one lacks.", "The gap in r²SCAN is typically 20 to 30% too narrow, by our tests."], "caution": "Some of these results are doubtful; see the notes after them.", "values": {"host_band_gap_eV": 2.32, "stable_charges": [1, 0], "transition_levels": [{"charges": "+1/0", "above_valence_band_eV": 2.3, "below_conduction_band_eV": 0.02, "kind": "shallow donor"}], "formation_energy_with_fermi_level_at_valence_band_top_eV": {"+1": -1.51, "0": 0.79}, "formation_energy_with_fermi_level_in_mid_gap_eV": -0.35, "growth_for_these_energies": {"favours_the_defect": "most", "chemical_potentials_from_elements_at_0_K_eV": {"Si": -0.09, "Al": 0.0}, "in_equilibrium_with": ["the phases into which the crystal would decompose, in its place", "elemental Al", "solid AlN from the Materials Project", "solid SiC from the Materials Project"]}}, "structure": {"cell": {"a": 3.328, "c": 20.806}, "sites": [["Al", "2c", "1/3", "2/3", 0.25], ["Al", "4e", 0, 0, 0.1541], ["Al", "4f", "1/3", "2/3", 0.0479], ["C", "2a", 0, 0, 0], ["C", "4f", "1/3", "2/3", 0.14], ["N", "2b", 0, 0, 0.25]], "relaxed_in": "r²SCAN", "starting_structure": "a measured one from the Crystallography Open Database"}, "ground_state": {"method": "r²SCAN", "program": "our DFT code", "energy_above_hull_meV_per_atom": 47, "magnetic_order": "none"}, "notes_on_the_results": {"notes": ["Charges from +1 to −1 were calculated, in a supercell of 126 atoms whose images lie 8.8 Å apart. There, at one mean-value k-point, away from Γ, VASP relaxed ten defect structures with PBEsol, and then, with r²SCAN, the best at each charge that the defect held. A relaxation stops, often at its first step in the second functional, once it is predicted to gain under 4 meV more in the first or 8 meV in the second, and that gain is counted. One that runs out of steps may have up to 50 meV left. The size correction (after Kumagai and Oba) uses a static permittivity of 14 to 25 by axis. Of three sites it is on the one that is lowest at a charge of +1, by 1.39 and 2.01 eV in PBEsol. Its other charges were started only there, and on another site its levels may differ.", "The level (+1/0) is shallow: no deeper state of its electron was found by a search that began in PBEsol, and a hydrogen-like model with a calculated band mass of 0.36 free-electron masses binds it by roughly 0.017 eV.", "At a charge of +1, it has 3 C at 1.85 Å and 1 N at 1.88 Å, where Al had 3 C at 1.94 Å and 1 N at 2.00 Å.", "These energies put the crystal 47 meV per atom above its competing phases of other formulas, so it is taken as level with them, which narrows the chemical potentials' range or fixes them.", "At a charge of −1 the extra electrons spread widely from each of the search's usual starting structures that settled in PBEsol, whose conduction band lies too low. So four distorted starting structures were relaxed again at a k-point where that band lies 0.92 eV higher. None gave a settled structure with those electrons localised in the gap. A DX centre isn't ruled out.", "N₂ is taken as no richer than at 1000 K and 1 bar, and all else is at 0 K. With the Fermi level less than 1.51 eV above the valence-band top its energy is below zero, so it would form until it had pushed the Fermi level back.", "The remaining notes are on the crystal's structure and ground state.", "The crystal's relaxation began in space group P6_3mc with 18 atoms in the primitive cell, and ended within 0.03 Å of the higher symmetry of space group P6_3/mmc."]}, "run_times": {"this_property": ["Our DFT code, r²SCAN single point (18 atoms, 98 k-points): 6 s on 4 vCPUs (AMD EPYC).", "Our DFT code, HSE06 single point with band energies (18 atoms, 98 k-points, bands at 1 k-point): 44 s on 16 vCPUs (AMD EPYC).", "Our DFT code, r²SCAN single point with band energies (18 atoms, 162 k-points, bands at 4 k-points): 10 s on 4 vCPUs (AMD EPYC).", "Our DFT code, r²SCAN DFPT Γ-point phonons, permittivity and Born charges with their ground state (18 atoms, 128 k-points, further k-points of its own for the field's response): 25 s on 16 vCPUs (AMD EPYC).", "pydefect, finite-size charge corrections, 9 runs: 2 s each on 4 vCPUs (Intel Xeon), summing to 18 s.", "Its runs, timed or not, include those on the perfect crystal, and any on an element, but not those behind its hull of competing phases."]}}